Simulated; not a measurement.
{"guest": "Ag", "face": "CoAl(110)", "about": "Ag in place of Al, from the face inwards. That bears on whether it gathers at the face of a growing film of CoAl, or is buried in it. The face was cut from the crystal with a = 2.84 Å, with Al and Co outermost. It's the face that NiAl and RhAl have lowest in rev-vdW-DF2, and its surface energy is 5% above that of CoAl's own lowest, (210), at the middle of the film's range of chemical potentials. In r²SCAN+rVV10 a thinner clean slab has a lower magnetic state, which isn't used.", "method": "Plane-wave PAW DFT in VASP 6.6.1, with its usual datasets at 450 eV. rev-vdW-DF2 made the structures, from the proposals of the learned potential PET-MAD. RPBE, BEEF-vdW and r²SCAN+rVV10 are single points on those, with all lengths scaled to each one's own lattice. The face is an ideal one, in a small cell with no other defect, and energies are electronic unless they say otherwise. The slab is Al36Co36, 10.1 Å thick with its lowest 24 atoms held, in a cell of 0.68 nm² by 23.5 Å. Its k-mesh is 3×3 for structures and 4×4 shifted for energies, which are extrapolated from a Gaussian smearing of 0.2 eV, and have a dipole correction. The slab's runs have no spin, and each state was tested for a magnet from one start in rev-vdW-DF2. Against rev-vdW-DF2's, lengths are +1.3% in RPBE, +0.7% in BEEF-vdW, -0.7% in r²SCAN+rVV10. The guest is counted from solid Ag, and the atom that it replaces from solid Al, which needn't be in equilibrium with this compound.", "search": "One Al atom was replaced in each of 3 of its planes. At each site, PET-MAD relaxed 32 starts up to 1.5 Å off the site, and DFT the lowest one or two that stayed within 2.4 Å of it and left the other atoms on theirs. Any structure in which whole planes of the film had slid was set aside, even if lower, since these values are for the unfaulted film. The guest may be lower between the atoms, on top of the face, or where a neighbour has filled the site, none of which is sought here, and nor is any barrier.", "known_errors": ["Our check against measurements, mostly quoted ones, had only lone atoms in pure metals, with no halogen and only two on a lattice site. It added the interstitials' zero-point energies. For the deepest H's energy against the enthalpy of solution in the bulk, in 14 cases (H), rev-vdW-DF2 was off by a mean 0.11 eV (24% of their mean size), and by 21% in the changes between them, which met our mark. The first figure is 42% in RPBE, 52% in BEEF-vdW and 23% in r²SCAN+rVV10. For the face's state against the deepest, beside the enthalpy of segregation, in 15 cases (C, S, Si and H), rev-vdW-DF2 was off by a mean 0.29 eV (23% of their mean size), and by 56% in the changes between them, which missed our mark. The first figure is 25% in RPBE, 25% in BEEF-vdW and 30% in r²SCAN+rVV10. Those on a lattice site were off by 0.70 eV (50%) and 0.75 eV (79%), against measurements that we had marked beforehand as weak.", "In random samples, the differences between a case's states and tops moved by a mean 0.01 eV (1% of their mean size) and at most 0.10 eV, in 174 cases, with two more k-points each way in rev-vdW-DF2. Lone atoms' formation energies then moved by a mean 0.01 eV (1% of their mean size) and at most 0.14 eV, in 171 cases. The Bader charges' grid wasn't tested.", "Our DFT code, a second code with its own datasets, differed on the energies between states and tops by a mean 0.02 eV (1% of their mean size) and at most 0.14 eV, in 122 cases, and in r²SCAN+rVV10 by a mean 0.02 eV (1% of their mean size) and at most 0.15 eV, in 122 cases. It didn't repeat the formation energies.", "On lattice sites, a larger slab moved those differences in rev-vdW-DF2 by a mean 0.11 eV (13% of their mean size) and at most 0.53 eV, in 18 cases, and the formation energies by a mean 0.09 eV (5% of their mean size) and at most 0.59 eV, in 20 cases.", "Between the atoms, a larger slab moved those differences in rev-vdW-DF2 by a mean 0.08 eV (4% of their mean size) and at most 0.37 eV, in 9 cases, and the formation energies by a mean 0.05 eV (4% of their mean size) and at most 0.20 eV, in 9 cases.", "With three times the starts, on the same potential, 1 of 119 states and 1 of 15 tops were new or over 0.05 eV lower."], "sites": [{"site_under_the_outermost_atoms_Å": 0.0, "the_guest_lies": "in the site", "formation_energy_eV": {"rev-vdW-DF2": 1.95, "RPBE": 1.81, "BEEF-vdW": 1.89, "r²SCAN+rVV10": 2.21, "range": "0.40 eV, 20% of their mean size", "signs": "agree"}, "energy_over_that_at_4.1_Å_eV": {"rev-vdW-DF2": -0.94, "RPBE": -1.08, "BEEF-vdW": -1.15, "r²SCAN+rVV10": -1.09, "range": "0.21 eV, 20% of their mean size", "signs": "agree"}, "in_rev-vdW-DF2": {"move_off_the_site_Å": 0.27, "height_over_the_clean_face's_outermost_atoms_Å": 0.27, "nearest_neighbours_Å": {"Co": [2.58, 2.58, 2.58, 2.58, 2.77, 2.77], "Al": [2.83, 2.83, 3.11, 3.12]}, "bader_charge_e": -0.3, "largest_move_of_a_film_atom_Å": 0.08, "it_and_its_neighbours_Å": "Ag 0.00 0.00 0.27; Co 1.46 2.07 -0.23; Co -1.46 -2.07 -0.23; Co 2.44 -0.69 -0.22; Co -2.44 0.68 -0.22; Co -0.47 1.33 -2.11; Co 0.47 -1.33 -2.11; Al -0.94 2.65 0.01; Al 0.94 -2.65 0.01; Al 1.89 0.67 -2.12; Al -1.89 -0.67 -2.12"}}, {"site_under_the_outermost_atoms_Å": 2.1, "the_guest_lies": "in the site", "formation_energy_eV": {"rev-vdW-DF2": 2.95, "RPBE": 2.96, "BEEF-vdW": 3.12, "r²SCAN+rVV10": 3.41, "range": "0.46 eV, 15% of their mean size", "signs": "agree"}, "energy_over_that_at_4.1_Å_eV": {"rev-vdW-DF2": 0.07, "RPBE": 0.07, "BEEF-vdW": 0.08, "r²SCAN+rVV10": 0.11, "range": "0.04 eV, of values near zero", "signs": "agree"}, "in_rev-vdW-DF2": {"move_off_the_site_Å": 0.03, "height_over_the_clean_face's_outermost_atoms_Å": -2.09, "nearest_neighbours_Å": {"Co": [2.5, 2.5, 2.52, 2.52, 2.52, 2.52, 2.55, 2.55], "Al": [2.83, 2.83, 2.84, 2.84, 2.88, 2.88]}, "bader_charge_e": -0.46, "largest_move_of_a_film_atom_Å": 0.14, "it_and_its_neighbours_Å": "Ag 0.00 0.00 -2.09; Co 0.51 -1.44 -0.12; Co -0.51 1.44 -0.12; Co -1.44 -2.07 -2.12; Co 1.44 2.07 -2.12; Co -2.42 0.71 -2.11; Co 2.42 -0.71 -2.11; Co 0.49 -1.38 -4.18; Co -0.49 1.38 -4.18; Al -1.88 -0.66 -4.10; Al 1.88 0.66 -4.10; Al -0.95 2.68 -2.11; Al 0.95 -2.68 -2.11; Al -1.87 -0.66 0.00; Al 1.87 0.66 0.00"}}, {"site_under_the_outermost_atoms_Å": 4.1, "the_guest_lies": "in the site", "formation_energy_eV": {"rev-vdW-DF2": 2.88, "RPBE": 2.89, "BEEF-vdW": 3.04, "r²SCAN+rVV10": 3.3, "range": "0.42 eV, 14% of their mean size", "signs": "agree"}, "in_rev-vdW-DF2": {"move_off_the_site_Å": 0.03, "height_over_the_clean_face's_outermost_atoms_Å": -4.1, "nearest_neighbours_Å": {"Co": [2.53, 2.53, 2.53, 2.53, 2.54, 2.54, 2.55, 2.55], "Al": [2.81, 2.81, 2.82, 2.82, 2.84, 2.84]}, "bader_charge_e": -0.49, "largest_move_of_a_film_atom_Å": 0.12, "it_and_its_neighbours_Å": "Ag 0.00 0.00 -4.10; Co 1.46 2.07 -4.12; Co -1.46 -2.07 -4.12; Co 2.44 -0.69 -4.12; Co -2.44 0.69 -4.12; Co -0.49 1.39 -2.03; Co 0.49 -1.39 -2.03; Co 0.49 -1.37 -6.18; Co -0.49 1.38 -6.18; Al 1.88 0.66 -2.11; Al -1.88 -0.66 -2.11; Al -0.94 2.66 -4.10; Al 0.94 -2.66 -4.10; Al -1.88 -0.66 -6.12; Al 1.88 0.66 -6.12"}}], "run_times": ["rev-vdW-DF2 single points on a crystal at several volumes in VASP, 3 runs (1 to 2 atoms): 338 to 364 s each on 16 vCPUs (AMD EPYC).", "RPBE single points on a crystal at several volumes in VASP, 3 runs (1 to 2 atoms): 19 to 27 s each on 16 vCPUs (AMD EPYC).", "BEEF-vdW single points on a crystal at several volumes in VASP, 3 runs (1 to 2 atoms): 347 to 414 s each on 16 vCPUs (AMD EPYC).", "r²SCAN+rVV10 single points on a crystal at several volumes in VASP, 3 runs (1 to 2 atoms): 83 to 118 s each on 16 vCPUs (AMD EPYC).", "a search with the learned potential PET-MAD, 4 runs (72 atoms): 56 to 66 s each on 16 vCPUs (AMD EPYC).", "rev-vdW-DF2 relaxation of a slab in VASP, with the learned potential PET-MAD choosing the steps, 5 runs (72 atoms): 468 to 698 s each on 16 vCPUs (AMD EPYC, Intel Xeon).", "rev-vdW-DF2 single point on a slab in VASP, with Bader's charges by critic2, 4 runs (72 atoms): 598 to 831 s each on 16 vCPUs (AMD EPYC, Intel Xeon).", "RPBE, BEEF-vdW and r²SCAN+rVV10 single points on a slab in VASP, 4 runs (72 atoms): 2,222 to 3,101 s each on 16 vCPUs (AMD EPYC, Intel Xeon).", "rev-vdW-DF2 test for spin in VASP, 4 runs (72 atoms): 4,205 to 14,355 s each on 16 vCPUs (AMD EPYC, Intel Xeon)."]}